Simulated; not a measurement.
{"formula": "Cu3CoF8", "space_group": "P1", "property": "dielectric response", "method": {"name": "r²SCAN+U (U = 2.3 eV on Co) finite displacements for the vibrations and the Born charges, by forces and Berry phases, and HSE06 perturbation theory for the electronic permittivity, at 0 K, in its magnetic order", "program": "dft", "known_error": "In our tests of this method on magnetic insulators in which HSE06 gave a value, most of them with a U, the electronic permittivity was typically 5% from the measured one (12 crystals, whose mean errors reached 10%), and the static one typically 7% (15, many measured at room temperature, whose mean errors reached 21%)."}, "notes": ["Perturbation theory here doesn't take r²SCAN with spin, so the electronic permittivity is HSE06's, on the same structure.", "The indices and the reflectance, at normal incidence, hold well below the gap and above the vibrations, and the polarisability is by Clausius and Mossotti's relation. A single permittivity is a mean over directions, and the single index and the reflectance follow from the mean electronic permittivity. The principal indices are listed lowest first, and the birefringence is their spread.", "Tensors have x along a and y in the plane of a and b, and a Born tensor is that of the atom at its site's listed position, with a row for each direction of the field. An element's sites are numbered in the structure's order.", "The listed frequencies are harmonic, at Γ and transverse, with each degenerate set given once. Stability away from Γ wasn't calculated.", "The static permittivity is for a cell that keeps its shape, so it leaves out any part from a piezoelectric strain.", "The remaining notes are on the crystal's structure and ground state.", "r²SCAN+U can choose the wrong magnetic order, or give one to a crystal that really has none.", "With a U, an order of the d orbitals can distort a crystal far more than it really does."], "caution": "Some of these results are doubtful; see the notes after them.", "values": {"static_permittivity": 6.43, "electronic_permittivity": 2.34, "ionic_permittivity": 4.09, "refractive_index": 1.53, "principal_refractive_indices": [1.487, 1.532, 1.571], "birefringence": 0.083, "reflectance_below_the_gap": 0.044, "electronic_polarisability_Å3_per_formula_unit": 11.5, "static_permittivity_tensor": [[6.17, 0.83, -0.36], [0.83, 7.57, 0], [-0.36, 0, 5.55]], "electronic_permittivity_tensor": [[2.33, -0.04, 0.02], [-0.04, 2.24, 0.05], [0.02, 0.05, 2.46]], "born_charges_e": [{"site": "Cu1", "mean": 2.22, "tensor": [[2.22, -0.07, -0.03], [0.04, 2.34, 0.27], [-0.02, 0.41, 2.1]]}, {"site": "Cu2", "mean": 2.18, "tensor": [[2.26, -0.05, 0.03], [-0.11, 1.9, -0.01], [0.05, 0.13, 2.38]]}, {"site": "Cu3", "mean": 2.24, "tensor": [[2.12, -0.1, 0.06], [-0.09, 2.05, -0.04], [0.04, -0.01, 2.54]]}, {"site": "Co", "mean": 2.25, "tensor": [[2.25, -0.02, -0.04], [0, 2.09, 0.12], [-0.07, 0.13, 2.4]]}, {"site": "F1", "mean": -0.82, "tensor": [[-0.6, 0.01, -0.01], [0.01, -0.6, -0.06], [0.01, -0.26, -1.25]]}, {"site": "F2", "mean": -1.24, "tensor": [[-0.53, 0.11, -0.02], [0.15, -1.7, -0.14], [-0.1, -0.26, -1.48]]}, {"site": "F3", "mean": -1.16, "tensor": [[-0.58, 0.02, -0.03], [0.17, -1.41, -0.01], [-0.08, -0.04, -1.5]]}, {"site": "F4", "mean": -0.97, "tensor": [[-0.55, 0, -0.02], [0, -0.57, -0.07], [-0.01, -0.12, -1.79]]}, {"site": "F5", "mean": -1.26, "tensor": [[-1.73, -0.04, 0.04], [-0.02, -0.7, -0.01], [-0.01, 0.12, -1.34]]}, {"site": "F6", "mean": -1.14, "tensor": [[-1.74, 0.05, 0.03], [-0.05, -1.13, 0.01], [0.09, -0.03, -0.54]]}, {"site": "F7", "mean": -1.1, "tensor": [[-1.45, 0.07, 0], [-0.1, -1.4, -0.02], [0.04, -0.02, -0.46]]}, {"site": "F8", "mean": -1.2, "tensor": [[-1.68, 0.01, -0.01], [0, -0.86, -0.02], [0.05, -0.06, -1.05]]}], "infrared_active_frequencies_cm-1": [67, 84, 108, 112, 120, 131, 135, 143, 145, 157, 180, 186, 196, 198, 205, 214, 220, 251, 253, 280, 294, 314, 324, 345, 366, 388, 393, 422, 436, 474, 506, 563, 601], "permittivity_that_each_adds": [0.07, 0.1, 0.07, 0.08, 0.07, 0.08, 0.16, 0.06, 0.8, 0.2, 0.03, 0.03, 0.16, 0.07, 0.06, 0.17, 0.19, 0.28, 0.11, 0.04, 0.11, 0.19, 0.06, 0.1, 0.09, 0.16, 0.1, 0.12, 0.13, 0.02, 0.05, 0.05, 0.08], "other_optical_frequencies_cm-1": [], "highest_polar_longitudinal_frequency_cm-1": 651}, "structure": {"cell": {"a": 3.916, "b": 6.518, "c": 6.606, "alpha": 71.36, "beta": 89.51, "gamma": 78.87}, "sites": [["Cu", "1a", 0, 0, 0], ["Cu", "1a", 0.061, 0.8112, 0.5921], ["Cu", "1a", 0.3769, 0.4096, 0.0059], ["Co", "1a", 0.4433, 0.2155, 0.5973], ["F", "1a", 0.0574, 0.8351, 0.31], ["F", "1a", 0.0843, 0.746, 0.9046], ["F", "1a", 0.3471, 0.4775, 0.7064], ["F", "1a", 0.3845, 0.3713, 0.2899], ["F", "1a", 0.4858, 0.0516, 0.9376], ["F", "1a", 0.5456, 0.8961, 0.5792], ["F", "1a", 0.9001, 0.2917, 0.0245], ["F", "1a", 0.9556, 0.1669, 0.6333]], "relaxed_in": "r²SCAN+U (U = 2.3 eV on Co)", "starting_structure": "a calculated one from the Alexandria database"}, "ground_state": {"method": "r²SCAN+U", "program": "dft", "energy_above_hull_meV_per_atom": 90, "magnetic_order": "antiferromagnetic"}, "notes_on_the_results": {"notes": ["Of the 4.09 that the ions add to the mean permittivity, 0.80 comes from the vibration at 145 cm⁻¹ (kinetic energy 61% F and 32% Cu). The lowest vibration that adds 0.1 or more is at 135 cm⁻¹ (43% Cu, 41% F and 16% Co), and adds 0.16. The polar vibrations' mean frequency, weighted by what each adds and taken over inverse squares, is 179 cm⁻¹. That leaves out those under 84 cm⁻¹, which together add only 0.07.", "The lowest optical vibration's kinetic energy is 64% Cu and 35% F, and the highest one's 84% F and 14% Cu.", "Where the gap without exact exchange is narrow or closed, as it is here, HSE06's electronic permittivity can be far off.", "For comparison, the crystal was relaxed again and calculated wholly in PBEsol, with a U of 3.32 eV on Co and 7 eV on Cu. Its volume there is 2.2% larger. Its gap on the k-mesh is then 1.36 eV. That gives a mean electronic permittivity of 2.72 and a static one of 6.49, with the lowest vibration at 65 cm⁻¹. That relaxation, and any run in PBEsol with phonons or Berry phases, count in this record's times, but not in its values.", "The remaining notes are on the crystal's structure and ground state.", "The crystal's relaxation began in space group Cm with 12 atoms in the primitive cell, and didn't keep that symmetry.", "The crystal has moments on Cu, which has no U, and in our tests on such compounds the gap in r²SCAN+U was typically a third of HSE06's."]}, "run_times": {"this_property": ["r²SCAN+U finite-difference Γ-point phonons with their ground state (24 atoms, 80 k-points, spin-polarised): 34 min on 16 vCPUs (AMD EPYC).", "r²SCAN+U single point with Berry-phase polarisation, 73 runs (24 atoms, 150 k-points, spin-polarised): 53 s to 4.4 min each on 16 vCPUs, summing to 2.3 h.", "HSE06 single point (24 atoms, 36 k-points, spin-polarised): 24 min on 16 vCPUs (AMD EPYC).", "HSE06 DFPT permittivity and Born charges with their ground state (24 atoms, 36 k-points, further k-points of its own for the field's response, spin-polarised): 43 min on 32 vCPUs (Intel Xeon).", "PBEsol+U single point, 3 runs (24 atoms, spin-polarised): from 13 s (36 k-points) to 37 s (150 k-points) on 16 vCPUs, summing to 70 s.", "PBEsol+U single point, 2 runs (24 atoms, 3×3×3 k-mesh, spin-polarised, light settings): 36 to 38 s each on 4 vCPUs (Intel Xeon).", "PBEsol+U search for the lowest filling of the orbitals, 2 runs (24 atoms, spin-polarised, light settings): 41 s (8 k-points) and 3.4 min (12 k-points) on 4 vCPUs (Intel Xeon).", "PBEsol+U relaxation, 2 runs (24 atoms, 36 k-points, spin-polarised): 19 s (2 steps) and 32 s (10 steps) on 16 vCPUs (AMD EPYC).", "PBEsol+U single point with band energies, 2 runs (24 atoms, 150 k-points, spin-polarised): 33 s (bands at 7 k-points) and 2.8 min (bands at 125 k-points) on 16 vCPUs.", "PBEsol+U DFPT Γ-point phonons, permittivity and Born charges with their ground state (24 atoms, 80 k-points, 96-point k-mesh for the field's response in a reduced basis, spin-polarised): 6.3 h on 16 vCPUs (AMD EPYC).", "Together these used 177 vCPU-hours."]}}